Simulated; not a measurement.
{"formula": "NbRuSb", "space_group": "F-43m", "property": "core-level binding energy in X-ray photoemission", "of": {"line": "Nb 3d5/2"}, "method": {"name": "HSE06 without the valence electrons' spin–orbit coupling, with a core electron taken out of one atom in a supercell of 24 atoms, and the valence electrons relaxed (ΔSCF)", "program": "dft", "known_error": "In our tests without moments, this calculation in HSE06 put 15 measured lines of elements past Ti too low by 0.4 to 2.8 eV, so only differences between one element's crystals should be set against measurements."}, "notes": ["The hole leaves the supercell charged. The DFT code adds 0.13 eV for its periodic images, with the electrons' permittivity of 20.2 that it gives in r²SCAN.", "Counted from the valence band's top, an energy tells as much of that top as of the atom's charge, and a spectrum that is counted from the Fermi level would lie higher.", "If the valence band's top is mainly of the p states of Sb, spin–orbit coupling would raise it, and the energy with it, by tenths of an eV.", "The energies are the calculation's own, with no measured line to set their scale. In the supercell, the DFT code's search for a lower state of the electrons was off. Satellites, vibrations and surfaces are left out."], "caution": "The crystal's structure or ground state is in some doubt; see the notes after the results.", "structure": {"cell": {"a": 6.162}, "sites": [["Nb", "4a", 0, 0, 0], ["Ru", "4c", 0.25, 0.25, 0.25], ["Sb", "4b", 0.5, 0.5, 0.5]], "relaxed_in": "r²SCAN", "starting_structure": "a calculated one from the Materials Project"}, "values": {"binding_energy_from_the_valence_band_top_eV": 202.09, "counted_from": "the valence band's top"}, "ground_state": {"method": "r²SCAN", "program": "dft", "energy_above_hull_meV_per_atom": 0, "magnetic_order": "none"}, "notes_on_the_results": {"notes": ["The same calculation in plain r²SCAN gives 203.61 eV. Part of that difference is the core's own, and alike in all of the element's crystals.", "The remaining notes are on the crystal's structure and ground state.", "Without spin–orbit coupling, a narrow gap in r²SCAN of a compound of Sb, Te, Hg or Tl can be too wide as well as too narrow."]}, "run_times": {"this_property": ["HSE06 single point (3 atoms, 128 k-points): 6 s on 16 vCPUs (AMD EPYC).", "r²SCAN DFPT permittivity and Born charges with their ground state (3 atoms, 8×8×8 k-mesh, further k-points of its own for the field's response): 17 s on 4 vCPUs (AMD EPYC).", "pydefect, image-charge correction: 2 s on 4 vCPUs (AMD EPYC).", "HSE06 ΔSCF core-level binding energy from a ground state and a spin-polarised core-hole run (24 atoms, 16 k-points): 4.9 min on 16 vCPUs (AMD EPYC).", "r²SCAN single point (3 atoms, 128 k-points): 3 s on 4 vCPUs (AMD EPYC).", "r²SCAN ΔSCF core-level binding energy from a ground state and a spin-polarised core-hole run (24 atoms, 16 k-points): 22 s on 16 vCPUs (AMD EPYC).", "Together these used 88 vCPU-minutes."]}}